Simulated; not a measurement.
{"formula": "LaMg2", "space_group": "P6_3/mmc", "property": "surface energy and work function", "of": {"face": "(0 0 0 1)", "termination": "half a plane of Mg, with La at 0.71 Å beneath it as cut"}, "method": {"name": "r²SCAN on a slab", "program": "dft", "known_error": "In our r²SCAN tests, work functions were 0.2 eV too low on average and up to 0.7 (37 faces of 16 crystals), and five elements' mean surface energies within 21% of measurement; compounds' are untested."}, "notes": ["The surface stress is rough: in our test on one face of a metal, it went from 0.8 to 1.9 N/m with the mesh and the thickness.", "The cut leaves half of one plane on each side, and a face that ends in a whole plane can have very different values.", "The cut breaks 26.7 La–Mg (3.67 to 3.69 Å), 8.9 La–La (3.88 Å) and 8.9 Mg–Mg (3.12 Å) bonds per nm², for the two new faces together.", "The slab is bare and stoichiometric. A learned potential (PET-OMat) chose its cut and starting positions, from which r²SCAN relaxed it. A reconstruction may have been missed, and no other thickness was tried.", "The remaining notes are on the crystal's structure and ground state.", "A real form can lie above another if it is made at high pressure or temperature. DFT can also misrank two forms, as r²SCAN puts rutile above anatase, and hcp Co above bcc."], "structure": {"cell": {"a": 6.239, "c": 10.103}, "sites": [["La", "4f", "1/3", "2/3", 0.0708], ["Mg", "2a", 0, 0, 0], ["Mg", "6h", 0.8306, 0.6612, 0.25]], "relaxed_in": "r²SCAN", "starting_structure": "a calculated one from the Materials Project", "slab": {"atoms": 48, "thickness_A": 20.2, "surface_cell": {"a": 6.24, "b": 10.81, "gamma": 90.0}}}, "values": {"surface_energy_J_per_m2": 0.95, "work_function_eV": 2.83, "tensile_surface_stress_averaged_over_directions_N_per_m": 0.3, "outer_atoms_move_out_from_slab_middle_A": {"Mg": -0.22}}, "ground_state": {"method": "r²SCAN", "program": "dft", "energy_above_hull_meV_per_atom": 13, "magnetic_order": "none"}, "notes_on_the_results": {"notes": ["Another cut of this face gives 0.88 J/m², as the mean of its two sides.", "Another cut of this face gives 0.92 J/m², as the mean of its two sides.", "The remaining notes are on the crystal's structure and ground state.", "The crystal lies 13 meV per atom above another structure of this formula, a measured one (COD 2206344) in space group Fd-3m."]}, "run_times": {"this_property": ["The learned potential PET-OMat, first guess at the structure, which DFT may not use (12 atoms): 10 s on 4 vCPUs (AMD EPYC).", "The learned potential PET-OMat, screening and relaxations of candidate slabs, 3 runs (at most 112 atoms): from 33 s (1 face) to 2.6 min (12 faces) on 16 vCPUs, summing to 4.6 min.", "r²SCAN relaxation in a fixed cell, 7 runs (cell with vacuum): from 25 s (24 atoms, 36 k-points, 4 steps) to 7.0 min (72 atoms, 12 k-points, 7 steps) on 16 vCPUs (AMD EPYC), summing to 20 min.", "r²SCAN single point, 13 runs: from 9 s (12 atoms, 567 k-points) to 3.1 min (72 atoms, 27 k-points, cell with vacuum) on 16 vCPUs (AMD EPYC), summing to 17 min.", "Together these used 11 vCPU-hours.", "These runs were for 7 cuts of its faces together."]}}